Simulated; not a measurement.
{"material": "amorphous Sr₀.₇Sc₀.₃O₁.₁₅ on 4H-SiC", "family": "amorphous insulators on GaN and silicon carbide", "design": {"channel": "4H-SiC", "host": "Sr", "guest": "Sc", "share": 0.3, "nitrogen": 0}, "what": "band alignment of amorphous Sr₀.₇Sc₀.₃O₁.₁₅ on 4H-SiC(0001)", "method": "The line-up is the mean of 10 stacks in r²SCAN, and the insulator's edges are the median of 6 vibrating cells in dielectric-dependent PBE0. All were quenched with the learned potential PET-MAD. The channel's edges are HSE06's, with spin–orbit coupling. The code is our DFT code, but for the channel's lattice and spin–orbit shift and the permittivity, which are VASP's. The interfaces are abrupt, with no interlayer. A stack has a gap if r²SCAN gives it over 0.3 eV at its one k-point. The others are averaged in, and the barriers are unsound if they are the majority. VASP is version 6.6.1, in our patched build r9 for the channel, and our patched build r10 for the permittivity. Stacks and cells of the glass are tested by their structures, with limits of our own, and those that fail are left out of the means. A stack fails if no chain of bonds leads through its insulator, if it holds a molecule of N₂, or if it partly crystallised. A cell of the glass fails for either of the last two reasons, and also counts as partly crystallised if neighbouring cations' bond-order vectors q₆ overlap by over 0.5 on average. One with a bond between two anions is also run in r²SCAN on 2×2×2 k-points, and fails unless it has a gap of at least 0.5 eV there. Any that fail several tests are counted under only one. The method's own check against measurements was made without these tests. PET-MAD gives forces in two ways, as the gradient of its energy and by a quicker direct prediction, which needn't agree with it. The glass alone was quenched with the gradient. The stacks, and the glasses in the method's own check against measurements, were quenched with the direct forces. On average, the middles of the stacks' films are 81% as dense as the glass. The optical permittivity is from r²SCAN in VASP.", "check_against_measurements": {"summary": "Barriers for holes were compared with 18 photoemission values from three groups, mostly of simple oxides on GaN. A change of insulator within one group's values was 0.63 eV off, against 1.03 eV for predicting no change, but among the metal oxides alone it was hardly better than predicting no change. Barriers for electrons failed the same check (1.6 eV off, no better than no change), and oxynitrides, the interface's own dipole and the other properties are unchecked.", "properties": {"barrier for holes": {"bar": "missed, with an error in a change of 0.63 eV, where 0.5 was allowed and predicting no change gives 1.03", "least_change_taken_as_resolved": "0.65 eV"}}, "failed": {"barrier for electrons": "an error in a change of 1.63 eV, against a bar of 0.50 and 1.60 for predicting no change"}}, "known_limit": "Against 12 measured cases on GaN and SiC, ten of this method's conduction edges were within about 0.8 eV, as often high as low. MgO's was about 3 eV too low, and that of an oxide of Al and Ti 1.5 eV too high. So a change in the barrier for electrons between insulators was no better than predicting none.", "caveats": ["By our own rule, a cell is partly crystallised if its cations' strongest Bragg peak is over half a perfect crystal's. Glassy ones have 0.15 to 0.4 of it, and some lie between.", "The hybrid's gaps of these glasses can miss those of real films by about 2 eV either way. Silica's is 9.9 eV against a measured 8.9 (Afanas'ev and Stesmans, 2000), and MgO's barriers on GaN are 2.3 eV for holes and 0.1 for electrons, against a measured 1.2 and 2.8 (Supardan and colleagues, 2019)."], "percent_of_stacks_with_a_gap": 100.0, "channel_gap_ev": 3.137, "values": {"electron_barrier_ev": -0.008, "hole_barrier_ev": 1.848, "insulator_gap_ev": 4.977, "density_g_cm3": 4.094, "optical_permittivity": 3.375}, "standard_errors_of_sampling": {"electron_barrier_ev": 0.208, "hole_barrier_ev": 0.209, "insulator_gap_ev": 0.068, "density_g_cm3": 0.047, "optical_permittivity": 0.032}, "tests_of_the_structures": {"stacks": {"calculated": 10, "passed": 10}, "cells_of_the_glass": {"calculated": 6, "passed": 6}}, "definitions": "The barrier for holes is the channel's valence edge less the insulator's, and that for electrons is the insulator's conduction edge less the channel's. By our own rule, the glass's valence edge passes over one filled level for every 20 anions, which in oxides usually puts it 0.2 to 0.7 eV under the highest, and with nitrogen can put it further. Its conduction edge passes over up to as many empty levels that are spread over fewer than ten atoms.", "run_times": ["r²SCAN and HSE06 on the channel's crystal in our DFT code (8 atoms): 8 s on 16 vCPUs (Intel Xeon).", "melt and quench of the insulator on the channel with PET-MAD, 10 runs (279 atoms): 1,372 to 1,769 s each on 16 vCPUs (AMD EPYC).", "r²SCAN relaxation of the stack in our DFT code, 10 runs (375 atoms): 233 to 799 s each on 16 vCPUs (Intel Xeon).", "melt, quench and vibrations of the glass with PET-MAD, on its energy's gradient, 6 runs (101 atoms): 3,146 to 3,506 s each on 4 vCPUs (AMD EPYC).", "r²SCAN relaxation of the glass in our DFT code, 6 runs (101 atoms): 205 to 567 s each on 16 vCPUs (AMD EPYC, Intel Xeon).", "levels of the glass in our DFT code, once with HSE06 and twice with dielectric-dependent PBE0, 6 runs (101 atoms): 300 to 724 s each on 16 vCPUs (AMD EPYC, Intel Xeon)."]}